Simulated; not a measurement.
{"formula": "ScHf2TaCo8", "space_group": "R3m", "property": "magnetocrystalline anisotropy and orbital moments", "method": {"name": "r²SCAN with spin–orbit coupling, in the projected form, by second variation, summed by tetrahedra, without the spins' canting", "program": "dft", "known_error": "On 20 ferromagnetic metals in our tests, given their measured structures and orders, it had the measured easy direction for 16 and the anisotropy constant within a factor of two for 10, but another order can reverse its sign. r²SCAN has no unique form for spins that can tilt. On 60 random magnets with small cells, in the DFT code but with smearing, older PAW data and coarser k-meshes, the spin–orbit part in its multicollinear form, which we trust less, differed from the projected form's by a median of 21%, and had the other sign for 6."}, "notes": ["With so heavy an element, second variation can be a third off a self-consistent result.", "The anisotropy is for 0 K, and includes the dipolar energy. We haven't tested the orbital moments against measurements.", "An element's sites are numbered as they come in the structure.", "The remaining notes are on the crystal's structure and ground state.", "r²SCAN puts the magnetic metals Cr, Fe and Co too low in energy beside many of their compounds, so one that has been made can seem unstable, most of all where that element is among its competing phases.", "r²SCAN can give a metal moments that are too large, or that the real one lacks, and can choose the wrong order."], "values": {"anisotropy_constant_MJ_per_m3": -0.67, "anisotropy_energy_meV_per_magnetic_atom": -0.084, "easy_plane_at_right_angles_to": "c", "direction_is_clear_of_the_k_point_error": true, "field_that_turns_it_out_of_the_plane_T": 2.8, "spin_magnetisation_T": 0.61, "orbital_moments_μB": {"spins along c": {"Sc": -0.028, "Hf1": -0.035, "Hf2": -0.029, "Ta": 0.016, "Co1": 0.11, "Co2": 0.115, "Co3": 0.078, "Co4": 0.072}, "spins along a": {"Sc": -0.018, "Hf1": -0.024, "Hf2": -0.035, "Ta": 0.013, "Co1": 0.069, "Co2": 0.072, "Co3": 0.091, "Co4": 0.088}}}, "structure": {"cell": {"a": 4.842, "c": 23.708}, "sites": [["Sc", "3a", 0, 0, 0], ["Hf", "3a", 0, 0, 0.1249], ["Hf", "3a", 0, 0, 0.503], ["Ta", "3a", 0, 0, 0.6278], ["Co", "3a", 0, 0, 0.3136], ["Co", "3a", 0, 0, 0.8135], ["Co", "9b", 0.1662, 0.8338, 0.8975], ["Co", "9b", 0.167, 0.833, 0.3963]], "relaxed_in": "r²SCAN", "starting_structure": "a calculated one, made by putting other elements into a structure from the Materials Project or the Crystallography Open Database and relaxing it with the learned potential PET-OMat"}, "ground_state": {"method": "r²SCAN", "program": "dft", "energy_above_hull_meV_per_atom": 50, "magnetic_order": "ferromagnetic"}, "notes_on_the_results": {"notes": ["Spin–orbit coupling is added to the collinear state by second variation. In r²SCAN the spin moments within atomic spheres are Sc −0.27, Hf1 −0.29, Hf2 −0.24, Ta −0.32, Co1 1.38, Co2 1.32, Co3 1.36, Co4 1.37 μB. The magnetic atoms are taken to be those of Co1, Co2, Co3 and Co4.", "The spins lie in the plane at right angles to c. Along c they cost 0.084 meV per magnetic atom more, so K = −0.67 MJ/m³, to within about 0.06 from the k-points and how they are summed.", "In meV per magnetic atom, the energy along a less that along c is made of −0.098 from spin–orbit coupling in second variation with smearing, +0.015 from removing the smearing and +0.000 from the dipolar fields between the atoms (without a sample's shape). Half the change in each element's spin–orbit energy is Sc −0.002, Hf −0.030, Ta −0.066, Co +0.009. That splits what two elements cause together equally between them, and would add up to the first part if second order were exact.", "Orbital moments are means over a site's atoms, projected on orthogonalised (Löwdin) atomic orbitals, in second variation, and positive where parallel to the atom's spin.", "As a magnet it has no easy axis, and so no magnetic hardness.", "The dipolar part is summed over the spin density of the run without spin–orbit coupling. It leaves out each atom's field on itself, taking an atom to be all the points that lie nearest to it.", "In its projected form, r²SCAN sees the spin density only along the direction that is being tested, so a tilt of the spins away from that direction has no exchange field. Symmetry lets the spins cant when they lie along some of these directions. The projected form leaves out the energy of that canting, which can exceed the whole anisotropy, and reverse its sign.", "The finest k-mesh has 6,912 points. The directions' energies are summed on it by tetrahedra, which have no smearing but converge more slowly with the k-mesh. The density, the spin and orbital moments and the elements' shares have a Gaussian smearing of 0.1 eV. The PAW data and the cutoff, of 561 eV, are the defaults of the DFT code."]}, "run_times": {"this_property": ["r²SCAN single point (12 atoms, 256 k-points, spin-polarised): 81 s on 8 vCPUs (Intel Xeon).", "NumPy and SciPy, dipolar sum over the spin density: 8 s on 8 vCPUs (Intel Xeon).", "r²SCAN single point with force-theorem magnetic anisotropy, continued from the converged state, 2 runs (12 atoms, 256 k-points, spin-polarised): 6.4 min (2,048-point k-mesh for the non-self-consistent bands) and 19 min (6,912-point k-mesh for the non-self-consistent bands) on 8 vCPUs (Intel Xeon).", "Together these used 3.5 vCPU-hours."]}}